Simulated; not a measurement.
{"material": "amorphous Ta₆₄Ca₁₆Fe₁₁Au₉", "nominal_atomic_percent": {"Au": 9.0, "Ca": 16.0, "Fe": 11.0, "Ta": 64.0}, "how_its_cells_were_made": "The learned potential PET-OMat-S 1.0 cooled 6 melts of about 100 atoms (starting temperature 2800 to 3200 K) at 31 to 35 K/ps, with its pressure corrected to DFT's, to 45% of their starting temperature, and then to 300 K in a few ps. VASP, in r²SCAN at one k-point, with collinear spin from a ferromagnetic start, then relaxed each glass's atoms and volume at 0 K. So fast a quench leaves more disorder than a real glass has, and the composition may really crystallise or unmix.", "caution": "Some of these results are doubtful; see the notes after them.", "cell": "Number 2 of 6. One cell's values scatter about the glass's.", "atoms_in_the_cell": {"Au": 9, "Ca": 16, "Fe": 11, "Ta": 65}, "structure": {"method": "A learned potential's quench, relaxed in r²SCAN by VASP.", "cubic_cell_side_angstrom": 12.627, "positions_angstrom": {"Au": [[12.51, 9.79, 7.48], [10.74, 6.7, 7.33], [8.41, 6.54, 0.09], [1.73, 2.04, 10.28], [2.59, 5.37, 8.26], [5.5, 9.39, 9.03], [11.66, 5.53, 11.6], [6.88, 7.24, 7.75], [6.9, 3.74, 10.17]], "Ca": [[9.02, 5.89, 9.63], [4.76, 5.48, 6.32], [3.41, 8.46, 7.44], [12.49, 4.3, 8.73], [9.54, 9.25, 8.1], [1.94, 11.29, 9.75], [9.7, 2.65, 9.38], [6.98, 8.55, 11.28], [4.18, 2.68, 8.87], [8.76, 3.57, 0.09], [3.51, 8.76, 11.54], [0.75, 6.53, 6.3], [10.39, 8.27, 11.63], [2.24, 4.94, 11.28], [5.21, 6.1, 9.82], [0.29, 7.73, 9.59]], "Fe": [[9.91, 0.9, 2.01], [11.98, 1.0, 9.71], [3.5, 7.59, 3.92], [11.91, 2.46, 6.6], [6.95, 1.6, 8.41], [5.64, 0.68, 0.5], [0.72, 1.01, 5.26], [9.64, 12.49, 9.23], [5.57, 2.42, 6.58], [4.48, 10.06, 3.02], [3.76, 1.42, 1.77]], "Ta": [[0.07, 10.02, 2.59], [1.76, 9.28, 4.73], [8.07, 6.27, 2.72], [3.61, 3.91, 1.62], [5.92, 5.39, 0.51], [5.49, 10.78, 0.89], [6.42, 0.15, 5.94], [3.47, 0.91, 5.77], [11.46, 12.57, 7.43], [4.54, 11.99, 7.91], [1.71, 2.13, 0.48], [11.32, 11.1, 10.33], [8.74, 8.73, 4.52], [7.84, 6.14, 5.51], [3.07, 6.51, 1.5], [12.3, 4.13, 4.28], [5.02, 3.0, 12.08], [12.43, 0.09, 2.18], [4.37, 2.91, 4.2], [0.48, 10.08, 12.47], [7.1, 3.42, 4.82], [2.27, 11.9, 3.7], [10.53, 8.25, 2.23], [2.55, 9.1, 1.83], [8.86, 1.61, 6.57], [2.49, 5.09, 3.99], [7.44, 11.79, 8.44], [4.38, 10.75, 5.36], [2.66, 11.82, 0.93], [11.56, 2.69, 1.76], [5.23, 0.24, 3.25], [10.49, 6.35, 4.47], [5.99, 8.13, 4.39], [1.86, 11.39, 6.62], [6.75, 9.81, 6.54], [10.01, 4.2, 6.28], [12.21, 11.46, 4.95], [6.3, 2.92, 2.06], [11.49, 8.9, 5.0], [9.44, 3.71, 3.5], [5.48, 7.95, 1.64], [0.43, 7.07, 3.24], [1.38, 1.26, 7.75], [5.62, 11.5, 10.69], [10.89, 1.33, 4.5], [1.98, 3.37, 6.13], [7.01, 10.84, 3.82], [3.74, 0.67, 11.54], [8.04, 9.37, 1.63], [10.84, 5.5, 1.76], [8.11, 0.92, 3.8], [10.15, 0.8, 12.02], [7.11, 1.1, 11.07], [7.91, 12.32, 1.27], [5.39, 5.49, 3.3], [0.29, 0.1, 12.01], [0.42, 7.44, 0.54], [9.93, 11.1, 3.22], [0.88, 4.68, 1.55], [10.5, 10.89, 0.54], [12.05, 2.89, 11.7], [8.46, 11.33, 11.25], [7.45, 3.99, 7.46], [9.11, 11.53, 5.87], [1.66, 2.31, 3.29]]}}, "density": {"method": "The volume that VASP's r²SCAN gave after the learned potential's quench.", "known_error": "Against 31 measured amorphous metals it was 3% high on average, and its root-mean-square error in a change was 9%.", "g_per_cm3": 12.2}, "notes_on_the_results": {"caution": ["Some or all of this alloy's cells have partly unmixed, into domains about as wide as a cell. So the values can depend on the cell's size, and needn't be a uniform glass's."]}}